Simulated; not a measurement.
{"formula": "KAgGaF6", "space_group": "C2", "property": "band gap", "method": {"name": "HSE06, without phonons or spin–orbit coupling", "program": "dft", "known_error": "We have no test on such magnets, and in our tests on 44 magnetic insulators of 3d metals HSE06 missed the measured gap by 0.7 eV on average."}, "notes": ["The least direct gap is taken within one spin.", "Coordinates of k are in the reciprocal axes of the conventional cell.", "The remaining notes are on the crystal's structure and ground state.", "r²SCAN can choose the wrong magnetic order, or give one to a crystal that really has none."], "caution": "The crystal's structure or ground state is in some doubt; see the notes after the results.", "values": {"band_gap_eV": 2.71, "gap_type": "indirect", "valence_top_at": "zone-boundary point k = (0, 0, 0.5)", "conduction_bottom_at": "zone-boundary point k = (0, 1, 0.5)", "least_direct_gap_eV": 2.78, "least_direct_gap_at": "zone-boundary point k = (0, 1, 0.5)", "sizes_of_the_largest_moments_within_atomic_spheres_μB": {"Ag": 0.64}}, "structure": {"cell": {"a": 5.705, "b": 9.345, "c": 5.524, "beta": 91.87}, "sites": [["K", "2a", 0, 0, 0], ["Ag", "2b", 0, 0.6718, 0.5], ["Ga", "2b", 0, 0.3341, 0.5], ["F", "4c", 0.1253, 0.4901, 0.6948], ["F", "4c", 0.1356, 0.2047, 0.7139], ["F", "4c", 0.2112, 0.8325, 0.6753]], "relaxed_in": "r²SCAN", "starting_structure": "a calculated one from the Alexandria database"}, "ground_state": {"method": "r²SCAN", "program": "dft", "energy_above_hull_meV_per_atom": 44, "band_gap_eV": 0.9, "magnetic_order": "ferromagnetic", "kind_of_order_is_decided_in_this_method": false}, "notes_on_the_results": {"notes": ["Both edges belong to the minority spin.", "The remaining notes are on the crystal's structure and ground state.", "The magnetic order is undecided, since the lowest states are too close to rank with confidence."]}, "run_times": {"this_property": ["HSE06 single point with band energies (9 atoms, 63 k-points, bands at 6 k-points, spin-polarised): 42 s on 16 vCPUs (Intel Xeon)."]}}